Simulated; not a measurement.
{"formula": "Li2HgPdF8", "space_group": "Cmmm", "property": "spin–orbit splittings at the band edges", "method": {"name": "r²SCAN with spin–orbit coupling", "program": "our DFT code", "known_error": "In our tests on 11 semiconductors with no atom heavier than tellurium, r²SCAN's split-off energies were typically 5% under the measured ones (in Carrier and Wei, arXiv:cond-mat/0403409), while its gaps are usually too narrow, and its spin splittings have had only one test against measurement (Sakano et al., arXiv:1205.3005)."}, "notes": ["The bands, and so the gap, were made self-consistent with spin–orbit coupling, with no atom moved.", "The crystal has an inversion, which with time reversal keeps every level twofold, so no band's spins are split.", "Coordinates of k are in the reciprocal axes of the conventional cell.", "The remaining notes are on the crystal's structure and ground state.", "In our tests on compounds of Rh, Ir, Pd, Pt or Au with oxygen or a halogen, the gap in r²SCAN was typically 30 to 50% narrower than HSE06's, which may itself be too wide."], "values": {"r²SCAN_gap_without_the_coupling_eV": 1.77, "r²SCAN_gap_with_the_coupling_eV": 1.71, "valence_top_at": "zone-boundary point k = (0.5, 0.5, 0)", "conduction_bottom_at": "near k = (0, 0.22, 0.5)", "valence_spin_splitting_meV": 0, "valence_spin_splitting_coefficient_α_eV_Å": 0, "conduction_spin_splitting_meV": 0, "conduction_spin_splitting_coefficient_α_eV_Å": 0}, "structure": {"cell": {"a": 6.559, "b": 6.568, "c": 6.912}, "sites": [["Li", "4k", 0, 0, 0.2499], ["Hg", "2b", 0.5, 0, 0], ["Pd", "2c", 0.5, 0, 0.5], ["F", "4g", 0.1851, 0, 0], ["F", "4h", 0.2082, 0, 0.5], ["F", "8n", 0, 0.2975, 0.2998]], "relaxed_in": "r²SCAN", "starting_structure": "a calculated one from the Alexandria database"}, "ground_state": {"method": "r²SCAN", "program": "our DFT code", "energy_above_hull_meV_per_atom": 49, "magnetic_order": "none"}, "repeats": [{"of": "a study of the band edges with spin–orbit coupling", "report": ["VASP calculated the crystal again in r²SCAN with spin–orbit coupling, self-consistently and with no atom moved. VASP's levels were taken at the k-points of our DFT code's edges. The bands without the coupling are our DFT code's.", "Band gap with the coupling: 1.71 eV, indirect, from the zone-boundary point k = (0.5, 0.5, 0) to a point near k = (0, 0.22, 0.5). Here k is in the reciprocal axes of the conventional cell.", "Without the coupling, neither edge is a threefold level that lies clear of the other bands, so no split-off energy is given.", "The crystal has an inversion, which with time reversal keeps every level twofold, so no band's spins are split."]}], "notes_on_the_results": {"notes": ["Without the coupling, neither edge is a threefold level that lies clear of the other bands, so no split-off energy is given."]}, "run_times": {"this_property": ["Our DFT code, r²SCAN+SOC single point with band energies (12 atoms, 72 k-points, with a search for the band edges over many further k-points): 8 s on 16 vCPUs (Intel Xeon)."]}}